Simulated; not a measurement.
{"material": "amorphous As₁₅Se₅₁Te₃₄", "nominal_atomic_percent": {"As": 15.0, "Se": 51.0, "Te": 34.0}, "how_its_cells_were_made": "A learned potential (a NEP) cooled 6 melts of about 100 atoms (starting temperature 1200 K) at 0.7 K/ps, under 0.3 GPa, and another, PET-MAD, annealed them. VASP, in r²SCAN+rVV10 without spin, then relaxed each glass's atoms and volume at 0 K. The melts were cooled under a load, which was chosen to bring six trial glasses near their measured densities. So fast a quench leaves more disorder than a real glass has, and the composition may really crystallise or unmix.", "cell": "Number 4 of 6. One cell's values scatter about the glass's.", "atoms_in_the_cell": {"As": 16, "Se": 53, "Te": 35}, "structure": {"method": "A learned potential's quench, last relaxed in r²SCAN+rVV10 by our DFT code.", "cubic_cell_side_angstrom": 14.872, "positions_angstrom": {"As": [[5.35, 6.99, 13.94], [10.75, 13.54, 3.89], [12.24, 4.51, 7.05], [3.33, 2.42, 2.23], [9.79, 0.77, 0.65], [0.62, 1.72, 8.54], [5.53, 2.99, 5.78], [2.56, 14.11, 0.5], [9.71, 5.67, 4.35], [9.56, 4.3, 9.19], [6.24, 0.2, 1.11], [5.95, 3.76, 0.41], [11.37, 10.79, 2.25], [9.58, 12.15, 14.05], [3.71, 9.37, 11.97], [12.13, 1.91, 10.24]], "Se": [[3.2, 1.45, 11.43], [10.47, 9.66, 8.49], [7.98, 1.62, 1.99], [8.38, 10.35, 0.21], [5.53, 4.65, 7.51], [7.25, 13.67, 4.47], [1.14, 0.58, 10.62], [8.06, 4.48, 14.16], [7.41, 4.07, 10.24], [14.67, 3.82, 9.3], [10.22, 5.39, 2.01], [11.88, 14.48, 5.86], [10.29, 11.1, 4.45], [10.86, 13.32, 8.65], [7.92, 2.71, 5.44], [11.42, 6.81, 7.18], [1.0, 5.01, 14.61], [4.79, 11.13, 8.77], [5.36, 1.0, 8.3], [5.38, 4.66, 4.01], [14.5, 4.55, 6.15], [13.45, 0.37, 8.84], [1.71, 1.51, 0.56], [9.11, 8.28, 9.83], [5.29, 10.53, 13.35], [6.1, 6.9, 1.4], [4.72, 0.61, 2.95], [5.15, 7.81, 10.78], [3.87, 11.61, 3.67], [9.19, 13.35, 1.22], [6.52, 11.76, 11.78], [3.19, 8.08, 13.96], [12.02, 12.16, 14.35], [13.91, 10.81, 8.34], [11.17, 3.81, 5.02], [5.39, 1.65, 14.26], [12.79, 2.77, 14.51], [14.29, 2.08, 12.77], [2.6, 7.04, 3.39], [11.2, 7.45, 4.94], [12.78, 12.7, 2.86], [1.38, 5.02, 2.91], [1.75, 13.6, 13.13], [0.92, 13.01, 1.82], [12.67, 6.19, 10.07], [12.8, 8.89, 2.58], [4.35, 4.78, 13.81], [0.05, 8.16, 12.36], [3.81, 7.73, 8.85], [2.98, 0.14, 5.72], [10.08, 1.92, 8.93], [11.18, 1.46, 2.5], [11.51, 0.42, 12.06]], "Te": [[13.54, 5.7, 0.34], [0.77, 11.19, 12.93], [6.95, 0.09, 10.04], [5.08, 9.04, 2.55], [5.81, 12.54, 6.54], [0.44, 9.67, 4.68], [2.65, 10.81, 6.0], [13.88, 8.63, 0.12], [11.03, 7.92, 13.62], [7.54, 10.21, 3.43], [1.99, 5.77, 9.32], [0.5, 4.36, 12.11], [1.33, 9.64, 8.65], [4.83, 13.91, 11.64], [13.83, 5.16, 3.56], [8.94, 9.29, 12.18], [4.09, 3.09, 9.19], [10.89, 4.83, 11.41], [6.86, 9.96, 6.1], [3.17, 12.83, 9.55], [0.63, 7.18, 7.31], [3.82, 6.14, 5.5], [14.06, 0.7, 4.95], [13.67, 1.34, 1.64], [9.49, 7.8, 1.11], [10.11, 13.35, 11.09], [12.82, 8.63, 11.02], [13.5, 11.44, 5.84], [8.4, 0.34, 6.15], [8.33, 2.84, 12.31], [2.08, 2.29, 4.61], [0.83, 13.63, 6.24], [9.01, 11.68, 7.79], [2.49, 11.0, 1.63], [13.07, 11.88, 12.01]]}}, "density": {"method": "The volume that VASP's r²SCAN+rVV10 gave after the learned potential's quench.", "known_error": "It was about 4% under the measured density in 32 chalcogenide glasses and films.", "g_per_cm3": 4.97}, "thermal_conductivity": {"method": "Calculated by the harmonic theory of Allen and Feldman, in r²SCAN+rVV10 without spin, by our plane-wave PAW DFT code. That relaxed the cell's atoms again at its volume, to 0.003 eV/Å, and found its force constants by perturbation theory, at 300 eV and Γ. They were interpolated to 4×4×4 wavevectors. The long-ranged forces of the Born charges are left out in this cell, where the filled and empty levels at that k-point, which may be a defect's, lie within 0.5 eV, and the levels there are smeared by 0.05 eV. A mode's diffusivity sums its couplings to the others by the heat flux, and we gave that sum's delta function a Gaussian's standard deviation of 0.3 meV, which is four spacings of the lower half of the modes. The modes have Bose–Einstein statistics, and the structure is frozen at every temperature. Anharmonicity, the long free paths of sound waves, any electrons' heat and a film's interfaces are left out.", "known_error": "It usually reads low, and it failed its check on changes. For about 35 chalcogenide glasses and films at room temperature, it gave a median of about 0.75 of the measured value, and 0.6 to 1.15 for eight in ten. Most bulk selenides read about 0.7, as did Ge₂Sb₂Te₅, the best-measured film, while one laboratory's films and two Te-rich glasses mostly read high. It followed the changes among bulk Ge–Ga–Se glasses, but among like tellurides it did worse than assuming none. Other temperatures are unchecked, and many such glasses soften or crystallise below 600 K.", "cautions": ["Some of these results are doubtful; see the notes after them."], "at_300_k_w_per_m_k": 0.15, "along_x_y_and_z_at_300_k_w_per_m_k": [0.141, 0.144, 0.165], "by_temperature_w_per_m_k": {"100 K": 0.14, "150 K": 0.146, "200 K": 0.148, "250 K": 0.149, "300 K": 0.15, "400 K": 0.15, "500 K": 0.15, "600 K": 0.151}, "notes_on_the_results": {"cautions": ["In this cell, some interpolated modes away from Γ are imaginary, and are left out."]}}, "run_times": ["r²SCAN+rVV10 relaxation, perturbation theory and Allen–Feldman sums in our DFT code (104 atoms): 3,076 s on 16 vCPUs (AMD EPYC)."]}